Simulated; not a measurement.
{"formula": "CoP3O9", "space_group": "P2_12_12_1", "property": "relaxed structure and formation energy", "method": {"name": "r²SCAN+U (U = 2.3 eV on Co)", "program": "dft", "known_error": "On oxides and halides with a U in our tests, it missed measured formation enthalpies by 0.03 eV per atom and volumes by 1% on average. Its competing phases and elements may have used any of our builds. Put on one zero, their energies agreed within 0.13 meV per atom in nine of ten, but about one magnetic run in fifty ended in another state."}, "notes": ["A learned potential took the relaxation's first steps, and DFT finished it. No distortion of lower symmetry was looked for, except any that an order of spins or orbitals brings, so the crystal may be unstable against one.", "The hull is built from a list of measured and predicted phases of these elements, in the same method. Most of those were relaxed by a learned potential and then loosely by DFT, which in a few left the potential's cell as it was.", "The energies of the metals with a U, and of O₂, F₂ and Cl₂, each have a shift that is fitted to measured formation enthalpies.", "A label such as P1 counts that element's sites, in the structure's order.", "The formation energy is relative to Co's fitted energy, black P (measured enthalpies usually start from red P or else from white P, which lies higher) and O₂'s fitted energy.", "The relaxed crystal is itself among the listed phases, one from the Materials Project.", "In our tests on oxides, the gap in r²SCAN with a U missed measured ones by 0.5 eV on average, and was about as often too wide as too narrow.", "r²SCAN+U can choose the wrong magnetic order, or give one to a crystal that really has none."], "caution": "Some of these results are doubtful; see the notes after them.", "structure": {"cell": {"a": 8.361, "b": 8.384, "c": 8.543}, "sites": [["Co", "4a", 0.1343, 0.1391, 0.3536], ["P", "4a", 0.0293, 0.6803, 0.8116], ["P", "4a", 0.1807, 0.5096, 0.3077], ["P", "4a", 0.2056, 0.1945, 0.9499], ["O", "4a", 0.0453, 0.2253, 0.8541], ["O", "4a", 0.1002, 0.3661, 0.3764], ["O", "4a", 0.0992, 0.5897, 0.1737], ["O", "4a", 0.1013, 0.1217, 0.5853], ["O", "4a", 0.131, 0.8144, 0.8672], ["O", "4a", 0.1424, 0.5354, 0.7565], ["O", "4a", 0.1606, 0.1611, 0.1141], ["O", "4a", 0.1869, 0.9163, 0.3609], ["O", "4a", 0.2125, 0.6331, 0.4455]], "relaxed_in": "r²SCAN+U (U = 2.3 eV on Co)", "before_relaxation": {"source": "a calculated one from the Materials Project", "space_group": "P2_12_12_1", "cell": {"a": 8.247, "b": 8.394, "c": 8.4}, "sites": [["Co", "4a", 0.1335, 0.1449, 0.3519], ["P", "4a", 0.033, 0.6807, 0.8168], ["P", "4a", 0.1735, 0.5129, 0.3075], ["P", "4a", 0.2109, 0.1874, 0.9506], ["O", "4a", 0.047, 0.2231, 0.8509], ["O", "4a", 0.0881, 0.3695, 0.3741], ["O", "4a", 0.098, 0.5983, 0.1673], ["O", "4a", 0.1052, 0.1307, 0.5766], ["O", "4a", 0.1393, 0.8154, 0.8739], ["O", "4a", 0.143, 0.5322, 0.76], ["O", "4a", 0.1599, 0.1527, 0.1174], ["O", "4a", 0.1782, 0.9205, 0.3574], ["O", "4a", 0.2064, 0.638, 0.4487]]}}, "values": {"formation_energy_eV_per_atom": -2.145, "energy_above_hull_meV_per_atom": 9, "band_gap_eV": 1.87, "gap_is_direct": true, "least_direct_gap_eV": 1.87, "density_g_per_cm3": 3.28, "volume_Å3_per_atom": 11.52, "magnetic_order": "antiferromagnetic", "kind_of_order_is_decided_in_this_method": false, "net_moment_μB_per_formula_unit": 0.0, "dimensions_of_bonding": 3, "is_polar": false, "nearest_neighbours_Å": {"P–O": 1.48, "Co–O": 1.92}, "neighbours": {"Co": "6 O at 1.92 to 2.07 Å [CoO₆ octahedron, angles 86 to 95°]", "P1, P2 and P3": "4 O at 1.48 to 1.61 Å", "O1, O6 and O9": "2 P at 1.59 to 1.61 Å (130 to 138° apart)", "O2, O3, O4, O5, O7 and O8": "1 P at 1.48 to 1.50 Å and 1 Co at 1.92 to 2.07 Å (P–O–Co 129 to 169°)"}, "lowest_mixture_of_other_formulas": [{"formula": "CoP4O11", "space_group": "P2_1/c", "share_of_atoms": 0.615, "formation_energy_eV_per_atom": -2.236, "structure_is_from": "the Materials Project"}, {"formula": "CoP2O6", "space_group": "C2/c", "share_of_atoms": 0.346, "formation_energy_eV_per_atom": -2.231, "structure_is_from": "the Materials Project"}, {"formula": "O2", "share_of_atoms": 0.038}], "energy_above_that_mixture_meV_per_atom": 3}, "notes_on_the_results": {"notes": ["Through its 6 O, Co shares corners with 6 P. Through its 4 O, each P shares corners with 2 Co and 2 P (P–O–P 130 to 138°).", "The crystal lies 9 meV per atom above another structure of this formula, one from the Materials Project in space group Pbcm. That structure has a formation energy of −2.154 eV per atom and 14.6 Å³ per atom, and is listed with 52 atoms in its primitive cell. On its own mesh of k-points, that structure's gap is 1.8 eV in r²SCAN+U (a full calculation may find another magnetic order, and a gap that differs by about 1 eV).", "Occupations of the d shells' natural orbitals, out of 1 for each spin, with U = 2.3 eV on Co: Co, majority 1.00 × 3, 0.99 × 2 and minority 1.00, 0.30, 0.21, 0.13 × 2.", "The electrons with a U may settle in several states, and this is the lowest that a search found in this cell.", "The band gap is direct, at the zone-boundary point k = (0.5, 0, 0). The valence bands are as high at a point near k = (0.33, 0, 0), to within 0.01 eV. Here k is in the reciprocal axes of the conventional cell."]}, "run_times": {"relaxation_and_ground_state": ["The learned potential PET-OMat, first guess at the structure, which DFT may not use (52 atoms): 17 s on 4 vCPUs (AMD EPYC).", "r²SCAN+U single point, 24 runs: from 9 s (52 atoms, 3×3×3 k-mesh, light settings) to 12 min (104 atoms, 48 k-points, spin-polarised) on 16 vCPUs, summing to 36 min.", "r²SCAN+U search for the lowest filling of the orbitals, 2 runs (52 atoms, 4 k-points, spin-polarised, light settings): 1.8 to 25 min each on 4 vCPUs (Intel Xeon).", "r²SCAN+U relaxation, 2 runs (52 atoms, 3×3×3 k-mesh): 39 s (8 steps) and 2.3 min (spin-polarised, 9 steps) on 16 vCPUs (Intel Xeon).", "r²SCAN+U single point with band energies, 2 runs (52 atoms, 96 k-points, spin-polarised): 1.9 min (bands at 15 k-points) and 3.3 min (bands at 53 k-points) on 16 vCPUs (Intel Xeon).", "Together these used 14 vCPU-hours."]}}